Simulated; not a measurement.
{"formula": "LaY2Se3", "space_group": "Immm", "property": "plasma frequency and Fermi velocity", "method": {"name": "r²SCAN+rVV10", "program": "The DFT code and BoltzTraP2 26.3.1", "known_error": "In our tests on 28 metals, its plasma frequencies missed the measured ones by 13% in the median and were mostly too high, most of all in the magnets Fe and FeSn, at 1.7 and 2.6 times the measured."}, "notes": ["BoltzTraP2 interpolated the bands from 4232 irreducible k-points. The sums over the Fermi surface are at 300 K, without spin–orbit coupling. The plasma frequency is Drude's, unscreened. All electrons are taken to have one mean free path λ, which isn't calculated. Correlations that make electrons heavier are left out."], "values": {"plasma_frequency_eV": 5.42, "rms_fermi_velocity_1e5_m_per_s": 7.17, "resistivity_times_mean_free_path_1e-16_ohm_m2": 12.8, "lowest_plasma_frequency_eV": 5.04, "highest_plasma_frequency_eV": 5.81, "resistivity_times_mean_free_path_along_best_axis_1e-16_ohm_m2": 11.3, "resistivity_times_mean_free_path_along_worst_axis_1e-16_ohm_m2": 14.2}, "structure": {"cell": {"a": 4.111, "b": 5.87, "c": 12.487}, "sites": [["La", "2a", 0, 0, 0], ["Y", "4i", 0, 0, 0.3387], ["Se", "2d", 0.5, 0, 0.5], ["Se", "4j", 0.5, 0, 0.1782]], "relaxed_in": "r²SCAN+rVV10", "starting_structure": "a calculated one from the Alexandria database"}, "ground_state": {"method": "r²SCAN+rVV10", "program": "dft", "energy_above_hull_meV_per_atom": 18, "magnetic_order": "none"}, "notes_on_the_results": {"notes": ["The plasma frequency is 5.81 eV along b, 5.39 along a and 5.04 along c, with a root mean square of 5.42. On their own k-mesh, these sums have 0.55 states per eV and atom at the Fermi level.", "The resistivity times λ is 11.3 × 10⁻¹⁶ Ω m² along b, 13.1 along a and 14.2 along c, with a harmonic mean of 12.8.", "The remaining notes are on the crystal's structure and ground state.", "The crystal lies 18 meV per atom above another structure of this formula, one from OQMD in space group P-3m1."]}, "run_times": {"this_property": ["r²SCAN+rVV10 single point with band energies (6 atoms, 320 k-points, bands at 93 k-points): 14 s on 4 vCPUs (AMD EPYC).", "r²SCAN+rVV10 single point with band energies, 9 runs (6 atoms, 320 k-points): from 9 s (bands at 320 k-points) to 26 s (bands at 2,116 k-points) on 16 vCPUs (AMD EPYC), summing to 2.4 min.", "BoltzTraP2, band interpolation and Boltzmann transport, 4 runs (6 atoms, 5 bands): from 8 s (93 irreducible k-points) to 24 s (1,634 irreducible k-points) on 4 vCPUs (AMD EPYC), summing to 54 s.", "BoltzTraP2, band interpolation and Boltzmann transport (6 atoms, 5 bands, 4,232 irreducible k-points): 80 s on 32 vCPUs (AMD EPYC).", "Together these used 86 vCPU-minutes."]}}